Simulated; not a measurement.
{"formula": "C16H20Cu2MgN2O22", "space_group": "P-1", "property": "band gap", "method": {"name": "HSE06, without phonons or spin–orbit coupling", "program": "dft", "known_error": "In our tests on nine magnetic oxides of copper, HSE06's gap was always wider than the measured one, by 1.4 eV on average."}, "notes": ["HSE06's band edges were sought on its k-mesh, at points where the ground state's bands lie at or near their edges, and where its own levels pointed to a narrower gap. So a place that symmetry doesn't fix is usually taken from those bands, and is only rough.", "Excitations within a partly filled d shell can absorb light far below this gap.", "Coordinates of k are in the reciprocal axes of the conventional cell.", "The remaining notes are on the crystal's structure and ground state.", "r²SCAN binds monovalent Cu in oxides too weakly against divalent Cu and the metal, by about 0.1 eV for each Cu atom in our test against measurement. So it makes Cu₂O unstable against CuO and Cu, though the real one is stable.", "r²SCAN+rVV10 can choose the wrong magnetic order, or give one to a crystal that really has none."], "structure": {"cell": {"a": 4.988, "b": 9.679, "c": 12.526, "alpha": 75.08, "beta": 76.29, "gamma": 82.07}, "sites": [["N", "2i", 0.2947, 0.5621, 0.3037], ["H", "2i", 0.0021, 0.4719, 0.1902], ["H", "2i", 0.0736, 0.3575, 0.0241], ["H", "2i", 0.1605, 0.0182, 0.1892], ["H", "2i", 0.2252, 0.2347, 0.8815], ["H", "2i", 0.2223, 0.1495, 0.7904], ["H", "2i", 0.2641, 0.3737, 0.5046], ["H", "2i", 0.2536, 0.4683, 0.9296], ["H", "2i", 0.3248, 0.7644, 0.9532], ["H", "2i", 0.3686, 0.7869, 0.0665], ["H", "2i", 0.3513, 0.0992, 0.0803], ["Cu", "2i", 0.454, 0.0124, 0.3844], ["Mg", "1a", 0, 0, 0], ["C", "2i", -0.0065, 0.4039, 0.274], ["C", "2i", 0.0038, 0.8524, 0.3908], ["C", "2i", 0.0184, 0.7661, 0.5076], ["C", "2i", 0.1415, 0.3504, 0.4516], ["C", "2i", 0.14, 0.436, 0.3444], ["C", "2i", 0.1621, 0.7137, 0.6898], ["C", "2i", 0.1781, 0.7982, 0.5773], ["C", "2i", 0.3034, 0.7431, 0.7736], ["O", "2i", 0.1622, 0.0695, 0.1109], ["O", "2i", 0.1842, 0.9405, 0.3337], ["O", "2i", 0.1948, 0.1636, 0.6486], ["O", "2i", 0.2373, 0.1381, 0.8687], ["O", "2i", 0.2178, 0.3676, 0.9559], ["O", "2i", 0.2749, 0.6591, 0.87], ["O", "2i", 0.2618, 0.6434, 0.2135], ["O", "2i", 0.3248, 0.8386, 0.9947], ["O", "2i", 0.3329, 0.9067, 0.5387], ["O", "2i", 0.4472, 0.8497, 0.7512], ["O", "2i", 0.4478, 0.5827, 0.3608]], "relaxed_in": "r²SCAN+rVV10", "starting_structure": "a measured one from the Crystallography Open Database"}, "values": {"band_gap_eV": 3.6, "gap_type": "indirect, but nearly direct", "valence_top_at": "near k = (0.4, 0.25, −0.1)", "conduction_bottom_at": "zone-boundary point k = (0.5, 0, 0.5)", "least_direct_gap_eV": 3.62, "least_direct_gap_at": "near k = (0.4, 0.25, −0.1)", "sizes_of_the_largest_moments_within_atomic_spheres_μB": {"Cu": 0.76}}, "ground_state": {"method": "r²SCAN+rVV10", "program": "dft", "energy_above_hull_meV_per_atom": 209, "band_gap_eV": 1.92, "magnetic_order": "antiferromagnetic"}, "notes_on_the_results": {"notes": ["At their nearest, the two edges' k-points lie 0.30 Å⁻¹ apart.", "The remaining notes are on the crystal's structure and ground state.", "Its volume ends 6% smaller than in the measured structure from which it began. The calculation leaves out thermal and zero-point expansion."]}, "run_times": {"this_property": ["HSE06 single point with band energies (63 atoms, 20 k-points, bands at 6 k-points, spin-polarised): 85 s on 32 vCPUs (AMD EPYC)."]}}